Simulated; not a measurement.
{"formula": "AgCuAl2Se4", "space_group": "I-42m", "property": "point defect", "of": {"defect": "Cu vacancy"}, "method": {"name": "r²SCAN supercell at one k-point, searched from several starting structures in PBEsol, corrected for its size, and set against HSE06's band edges", "program": "VASP 6.6.1, with our DFT code for the band edges and the permittivity, and pydefect 0.10.1 for the correction", "known_error": "This sort of defect wasn't checked systematically, but donors' levels deeper than 0.1 eV were 0.4 eV from measured ones on average, and anion vacancies' 0.6 eV; formation energies were 0.5 eV off for Schottky and Frenkel pairs, nearly all in halides, and a like calculation of neutral oxygen vacancies was 0.8 eV off."}, "notes": ["Charges from +1 to −1 were calculated, in a supercell of 48 atoms whose images lie 10.6 Å apart. There, at one mean-value k-point, away from Γ, VASP relaxed six defect structures with PBEsol, and then, with r²SCAN, the best at each charge that the defect held. A relaxation stops, often at its first step in the second functional, once it is predicted to gain under 4 meV more in the first or 8 meV in the second, and that gain is counted. One that runs out of steps may have up to 50 meV left. The size correction (after Kumagai and Oba) uses a static permittivity of 8.3 to 8.9 by axis.", "The remaining notes are on the crystal's structure and ground state.", "r²SCAN puts Cu's and Ag's filled d levels too high, so such a compound's gap is typically 0.6 to 1.1 eV too narrow, and can close."], "caution": "Some of these results are doubtful; see the notes after them.", "structure": {"cell": {"a": 5.595, "c": 11.775}, "sites": [["Ag", "2a", 0, 0, 0], ["Cu", "2b", 0, 0, 0.5], ["Al", "4d", 0, 0.5, 0.25], ["Se", "8i", 0.2346, 0.2346, 0.368]], "relaxed_in": "r²SCAN", "starting_structure": "a calculated one from the Alexandria database"}, "values": {"host_band_gap_eV": 1.75, "stable_charges": [0, -1], "transition_levels": [{"charges": "0/-1", "above_valence_band_eV": 0.14, "below_conduction_band_eV": 1.6, "kind": "shallow acceptor"}], "formation_energy_with_fermi_level_at_valence_band_top_eV": {"0": 0.34, "-1": 0.47}, "formation_energy_with_fermi_level_in_mid_gap_eV": -0.4, "growth_for_these_energies": {"favours_the_defect": "most", "chemical_potentials_from_elements_at_0_K_eV": {"Cu": -0.49}, "in_equilibrium_with": ["the phases into which the crystal would decompose, in its place", "elemental Se", "solid CuAlSe₂ from the Materials Project", "solid CuAl₅Se₈ (structure by analogy)"]}, "opposite_growth": {"chemical_potentials_from_elements_at_0_K_eV": {"Cu": -0.05}, "in_equilibrium_with": ["the phases into which the crystal would decompose, in its place", "elemental Ag", "solid AgAlSe₂ from the Materials Project", "solid CuAlSe₂ from the Materials Project"], "adds_to_formation_energy_eV": 0.44}}, "ground_state": {"method": "r²SCAN", "program": "our DFT code", "energy_above_hull_meV_per_atom": 34, "magnetic_order": "none"}, "notes_on_the_results": {"notes": ["Aligned by the mean electrostatic potential, HSE06's valence-band top lies 0.59 eV below r²SCAN's, and its conduction-band bottom 0.07 eV above r²SCAN's, whose gap is 1.09 eV with the supercell's settings. Unless it is said below, a deep level stays put while those edges move, so its depth changes by that edge's shift.", "The level (0/−1) is shallow: no deeper state of its hole was found by a search that began in PBEsol, and a hydrogen-like model with a calculated band mass of 0.78 free-electron masses binds it by roughly 0.14 eV.", "At a charge of −1, its 4 nearest Se (at first 2.42 Å away) move about 0.1 Å inwards.", "These energies put the crystal 34 meV per atom above its competing phases of other formulas, so it is taken as level with them, which narrows the chemical potentials' range or fixes them.", "With the Fermi level less than 1.27 eV below the conduction-band bottom its energy is below zero, so it would form until it had pushed the Fermi level back."]}, "run_times": {"this_property": ["Our DFT code, r²SCAN single point (8 atoms, 75 k-points): 11 s on 4 vCPUs (Intel Xeon Platinum 8488C).", "Our DFT code, HSE06 single point (8 atoms, 75 k-points): 35 s on 16 vCPUs (Intel Xeon).", "Our DFT code, r²SCAN single point with band energies (8 atoms, 147 k-points, bands at 4 k-points): 12 s on 4 vCPUs (Intel Xeon).", "Our DFT code, r²SCAN DFPT Γ-point phonons, permittivity and Born charges with their ground state (8 atoms, 147 k-points, 8×8×8 k-mesh for the density and further k-points of its own for the field's response): 3.2 min on 4 vCPUs (Intel Xeon 6975P-C).", "pydefect, finite-size charge corrections, 5 runs: 2 to 3 s each on 4 vCPUs (Intel Xeon), summing to 14 s.", "Its runs, timed or not, include those on the perfect crystal, and any on an element, but not those behind its hull of competing phases."]}}